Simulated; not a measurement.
{"material": "amorphous Ga₂O₃", "defect": "H in place of O", "method": "These results are calculated by density functional theory, in the hybrid HSE06 unless a key names another functional. The film is modelled by 6 periodic cells, with no surface, which were chosen from 8 for a low energy and a wide gap. First the learned potential PET-MAD-S 1.6 quenched them from the melt at about 50 K/ps, with springs to keep hot anions from pairing. r²SCAN then aged each by keeping whichever of over 100 local disturbances lowered it, and r²SCAN+rVV10 relaxed it to zero stress. Plain r²SCAN then relaxed its atoms once more. Each site is a random O atom of a cell. The film only relaxes about the defect, and isn't melted or annealed with it, so an impurity that was there during growth may be bonded otherwise. Our plane-wave PAW DFT code relaxed each charge at fixed volume and spin, first in r²SCAN (500 eV) from distorted starts and from the neighbouring charges' structures, and then in HSE06 (450 eV) from the best of those, at the k-point (¼, ¼, ¼), with Γ too for the band edges. Spin–orbit coupling and zero-point motion are left out. Charged cells have Kumagai and Oba's correction, and vertical levels that of Gake et al., both in our own code, with the film's dielectric constants from perturbation theory in r²SCAN, at Γ in one to three of its cells.", "known_error": "In our tests, mostly on vacancies, H and main-group guests in oxides and nitrides, a site's thermodynamic level in HSE06 moved by 0.05 eV in VASP at the same structures (root mean square), by 0.2 in a cell four times as large, and by 0.2 with 60% more starts, which moved a mean of six sites by 0.1. Most hardly moved, and a few by 1 eV or more. Those starts moved HSE06's vertical levels by 0.4 eV, and formation energies in both HSE06 and r²SCAN by 0.2, apart from two sites in Si₃N₄. Where we compared them, HSE06's gaps of such cells lay from about 1.5 eV under measured ones (SiO₂ and AlN) to about 1 over (Nb₂O₅), so whether a level near an edge is in a real film's gap isn't settled.", "check_against_measurements": "In HSE06, eleven vertical levels in amorphous oxides were 0.9 eV from measured absorption, photoemission and detrapping energies (root mean square), which misses our bar of 0.6, though an absorption also has the attraction that these leave out. The error in a change was 1.2 eV, against 2.1 for predicting none. HSE06's thermodynamic levels in two silicate glasses failed against redox potentials in melts: under 80% of pairs were in order, and changes were worse than predicting none. A melt compensates each charge and these cells don't, and the errors follow the defect's charge, by about 1 eV for each unit.", "definitions": "A level is the Fermi level at which two relaxed charges are equal in energy, whatever barrier lies between them. A vertical level keeps the atoms of its first charge, and has no attraction between electron and hole. Each method's edges are its own highest filled and lowest empty levels of the same cell with nothing added. They can be tail states, and they and the film's own traps can lie on the miscoordinated atoms that a fast quench leaves. U is the level at which a charge gains an electron less that at which it loses one. It is given only at sites where every carrier is on or beside the defect, so its mean needn't be the difference of the mean levels. A carrier counts as spread if under about half of it lies in a sphere of 15 atoms' volume. So small a cell can't hold a shallow, hydrogen-like state. A state with no unpaired electron is spin-restricted. Each method has its own state of each charge, which is the lowest that it found, except that one with a spread carrier has to be 0.7 eV lower to count, and one with a carrier trapped elsewhere 0.5 eV. Charges that weren't tried can be lower, as the film itself can trap further carriers. A bond is any contact within 0.45 Å of the covalent radii's sum that no third atom bridges at over 80°. Formation energies have the Fermi level at the method's own valence edge, and exchange atoms with H₂ molecules and O₂ molecules. They leave out what the glass itself gained, where undoing the defect shows a gain. An atom's spin or share is that in its Voronoi cell.", "charges_tried": ["+1", "0", "−1"], "site": "1 of 6", "place_angstrom": [0.67, 5.65, 4.84], "bonds_of_the_O_that_was_there_in_r2scan": "Ga at 1.88, Ga at 1.91, Ga at 1.96 Å", "the_host_cells_atoms_by_number_of_bonds_in_r2scan": {"Ga": {"4": 16, "5": 20, "6": 6}, "O": {"2": 1, "3": 50, "4": 12}}, "structure_before_relaxing_made_from_the_r2scan_host": {"lattice_angstrom": [[11.111, 0.098, 0.059], [0.102, 10.433, 0.263], [0.052, 0.265, 10.515]], "positions_angstrom": {"Ga1": [1.2, 8.9, 10.68], "Ga2": [6.72, 6.31, 1.29], "Ga3": [4.69, 10.46, 4.02], "Ga4": [2.4, 1.36, 5.32], "Ga5": [0.75, 6.71, 3.29], "Ga6": [3.93, 7.1, 3.35], "Ga7": [7.64, 6.76, 4.57], "Ga8": [7.87, 10.58, 6.47], "Ga9": [4.87, 10.24, 7.3], "Ga10": [8.64, 5.41, 9.49], "Ga11": [9.61, 8.95, 4.11], "Ga12": [8.02, 1.93, 9.23], "Ga13": [0.39, 2.63, 6.72], "Ga14": [7.77, 4.08, 3.4], "Ga15": [0.97, 6.97, 7.98], "Ga16": [3.79, 9.96, 0.9], "Ga17": [10.51, 0.43, 1.22], "Ga18": [8.23, 3.24, 6.55], "Ga19": [3.12, 8.26, 6.11], "Ga20": [4.16, 3.68, 3.56], "Ga21": [2.59, 4.76, 1.36], "Ga22": [6.22, 7.37, 7.66], "Ga23": [4.3, 7.14, -0.04], "Ga24": [2.93, 4.66, 9.01], "Ga25": [0.08, 9.61, 6.34], "Ga26": [8.02, 1.29, 3.11], "Ga27": [6.53, 9.09, 2.54], "Ga28": [5.93, 2.19, 5.08], "Ga29": [11.17, 5.56, 0.23], "Ga30": [2.01, 1.66, 2.13], "Ga31": [10.14, 5.52, 5.84], "Ga32": [9.03, 7.78, 7.33], "Ga33": [10.0, 10.26, 9.36], "Ga34": [2.04, 0.91, 8.44], "Ga35": [4.84, 1.81, 9.4], "Ga36": [6.63, 9.51, 9.96], "Ga37": [2.34, 5.07, 5.67], "Ga38": [6.11, 4.3, 9.17], "Ga39": [0.19, 2.93, 9.98], "Ga40": [1.76, 9.59, 3.54], "Ga41": [5.45, 4.99, 6.27], "Ga42": [9.3, 7.79, 1.32], "O43": [8.42, 4.74, 5.06], "O44": [9.87, 1.63, 9.94], "O45": [1.35, 1.06, 3.73], "O46": [4.57, 8.45, 7.22], "O47": [9.44, 6.3, 0.33], "O48": [6.98, 5.29, 10.53], "O49": [6.32, 3.35, 6.48], "O50": [10.19, 9.11, 7.94], "O51": [9.38, 10.47, 2.79], "O52": [3.31, 0.21, 2.27], "O53": [7.96, 6.62, 8.27], "O54": [5.05, 6.97, 1.65], "O55": [0.92, 10.22, 9.39], "O56": [5.86, 0.36, 5.68], "O57": [6.41, 2.52, 10.02], "O58": [6.35, 0.44, 2.95], "O59": [6.27, 6.57, 5.77], "O60": [1.62, 4.32, 10.32], "O61": [8.36, 1.51, 7.41], "O62": [7.78, 8.47, 3.81], "O63": [10.22, 7.58, 2.89], "O64": [8.16, 10.44, 9.82], "O65": [10.25, 4.5, 9.85], "O66": [0.38, 8.89, 4.62], "O67": [3.64, 5.74, 10.38], "O68": [8.52, 2.85, 2.34], "O69": [0.92, 5.52, 1.83], "O70": [4.03, 4.3, 5.38], "O71": [4.33, 3.49, 8.84], "O72": [3.28, 6.74, 5.17], "O73": [3.1, 8.75, 10.64], "O74": [2.18, 5.53, 7.55], "O75": [7.44, 8.9, 7.27], "O76": [5.54, 0.32, 8.58], "O77": [3.28, 0.93, 7.07], "O78": [2.23, 7.81, 2.95], "O79": [1.09, 9.78, 1.73], "O80": [7.93, 3.86, 8.5], "O81": [5.6, 9.77, 0.94], "O82": [10.49, 6.39, 7.51], "O83": [9.42, 10.05, 5.62], "O84": [0.97, 7.19, 9.83], "O85": [3.13, 3.08, 2.04], "O86": [3.21, 1.14, 9.99], "O87": [0.48, 1.89, 1.13], "O88": [9.24, 7.21, 5.5], "O89": [3.11, 9.82, 5.07], "O90": [5.81, 7.92, 9.49], "O91": [5.99, 3.47, 3.66], "O92": [4.11, 1.82, 4.41], "O93": [7.49, 8.07, 1.14], "O94": [7.46, 5.83, 2.9], "O95": [3.5, 5.32, 2.93], "O96": [1.15, 2.55, 8.43], "O97": [0.75, 0.82, 6.42], "O98": [10.28, 9.09, 0.47], "O99": [5.37, 5.64, 8.01], "O100": [1.76, 3.19, 5.65], "O101": [7.83, 1.84, 4.92], "O102": [1.56, 8.43, 7.06], "O103": [5.03, 8.63, 3.61], "O104": [10.06, 3.75, 6.6], "H105": [0.67, 5.65, 4.84]}}, "gap_in_hse06_ev": 3.86, "gap_in_r2scan_ev": 2.68, "levels": [{"charges": "+1/0", "above_valence_edge_in_hse06_ev": 4.31, "below_conduction_edge_in_hse06_ev": -0.45, "above_valence_edge_in_r2scan_ev": 3.34, "notes_on_hse06": ["Here it lies above the conduction edge, so charge 0 is at best metastable."]}, {"charges": "0/−1", "above_valence_edge_in_hse06_ev": 3.35, "below_conduction_edge_in_hse06_ev": 0.51, "above_valence_edge_in_r2scan_ev": 2.56}, {"charges": "+1/−1", "above_valence_edge_in_hse06_ev": 3.83, "below_conduction_edge_in_hse06_ev": 0.03, "above_valence_edge_in_r2scan_ev": 2.95}], "vertical_levels": [{"from_charge": "0", "to_charge": "+1", "above_valence_edge_in_hse06_ev": 2.5, "below_conduction_edge_in_hse06_ev": 1.36}, {"from_charge": "−1", "to_charge": "0", "above_valence_edge_in_hse06_ev": 1.88, "below_conduction_edge_in_hse06_ev": 1.99}], "u_by_charge_in_hse06_ev": {"0": -0.96}, "states_in_hse06": [{"charge": "+1", "unpaired_electrons": 0, "lowest_of_the_charges_tried_at_fermi_levels": "below 3.83 eV", "formation_energy_in_hse06_ev": 1.25, "formation_energy_in_r2scan_ev": 2.27, "correction_included_in_hse06_ev": 0.09, "bonds_of_the_added_H": "Ga at 1.64, Ga at 1.98 Å", "unpaired_electrons_tried_in_either_method": [0], "starts": {"HSE06": 1, "r²SCAN": 8}, "largest_force_ev_per_angstrom": 0.023, "relaxed_positions_of_atoms_that_moved_over_0.15_angstrom": {"Ga5": [0.89, 6.86, 3.49], "Ga6": [4.08, 7.23, 2.93], "Ga7": [7.5, 7.0, 4.51], "Ga9": [4.74, 10.06, 7.15], "Ga19": [2.88, 8.11, 5.96], "Ga23": [4.29, 7.16, -0.22], "Ga24": [2.89, 4.6, 9.15], "Ga27": [6.59, 9.2, 2.39], "Ga31": [9.96, 5.46, 5.75], "Ga35": [4.82, 1.78, 9.19], "Ga36": [6.59, 9.55, 9.79], "Ga37": [2.39, 4.94, 5.95], "Ga41": [5.61, 4.91, 6.29], "O43": [8.28, 4.58, 5.19], "O46": [4.42, 8.27, 7.0], "O47": [9.42, 6.21, 0.51], "O49": [6.27, 3.2, 6.55], "O54": [5.14, 7.03, 1.41], "O56": [5.74, 0.23, 5.52], "O58": [6.32, 0.51, 2.83], "O60": [1.6, 4.33, 10.47], "O62": [7.81, 8.62, 3.73], "O69": [1.0, 5.65, 1.98], "O70": [4.06, 4.49, 5.41], "O72": [2.11, 6.58, 5.13], "O74": [2.19, 5.53, 7.72], "O76": [5.5, 0.27, 8.37], "O78": [2.37, 7.91, 2.92], "O82": [10.53, 6.41, 7.33], "O85": [3.08, 3.2, 2.19], "O88": [9.08, 7.16, 5.46], "O90": [5.76, 7.99, 9.31], "O95": [3.7, 5.45, 2.93], "O101": [7.76, 1.68, 4.92], "H105": [-0.02, 5.43, 4.51]}}, {"charge": "0", "unpaired_electrons": 1, "carriers": "on or beside the defect", "formation_energy_in_hse06_ev": 5.56, "formation_energy_in_r2scan_ev": 5.6, "bonds_of_the_added_H": "Ga at 1.62 Å", "atoms_with_most_spin": [{"atom": "Ga5", "spin": 0.22, "from_the_added_atom_angstrom": 2.0, "bonds": "O at 1.89, O at 1.90, O at 1.91 Å"}, {"atom": "Ga37", "spin": 0.21, "from_the_added_atom_angstrom": 2.9, "bonds": "O at 1.84, O at 1.95, O at 1.95, O at 1.97 Å"}, {"atom": "H105", "spin": 0.15}], "unpaired_electrons_tried_in_either_method": [1], "starts": {"HSE06": 2, "r²SCAN": 17}, "largest_force_ev_per_angstrom": 0.037, "relaxed_positions_of_atoms_that_moved_over_0.15_angstrom": {"Ga7": [7.5, 6.95, 4.56], "Ga31": [9.92, 5.44, 5.77], "O43": [8.23, 4.61, 5.21], "O82": [10.53, 6.41, 7.33], "O88": [9.09, 7.19, 5.48], "H105": [-0.16, 5.35, 4.47]}}, {"charge": "−1", "unpaired_electrons": 0, "carriers": "on or beside the defect", "lowest_of_the_charges_tried_at_fermi_levels": "above 3.83 eV", "formation_energy_in_hse06_ev": 8.92, "formation_energy_in_r2scan_ev": 8.17, "correction_included_in_hse06_ev": 0.2, "bonds_of_the_added_H": "Ga at 1.51 Å", "shortest_new_or_shortened_unbridged_contacts_between_the_films_cations": ["Ga31–Ga37 at 2.58 Å"], "unpaired_electrons_tried_in_either_method": [0, 2], "starts": {"HSE06": 1, "r²SCAN": 19}, "largest_force_ev_per_angstrom": 0.02, "relaxed_positions_of_atoms_that_moved_over_0.15_angstrom": {"Ga5": [0.73, 6.78, 3.11], "Ga7": [7.81, 6.52, 4.69], "Ga14": [7.62, 3.99, 3.35], "Ga15": [1.11, 7.1, 8.13], "Ga20": [4.03, 3.69, 3.68], "Ga24": [3.06, 4.75, 9.1], "Ga27": [6.52, 8.93, 2.65], "Ga31": [10.77, 5.58, 6.21], "Ga37": [2.19, 5.1, 5.9], "O43": [8.14, 4.58, 5.03], "O58": [6.33, 0.3, 3.01], "O62": [7.83, 8.28, 3.89], "O63": [10.24, 7.72, 2.74], "O67": [3.72, 5.77, 10.51], "O68": [8.35, 2.78, 2.27], "O70": [3.92, 4.38, 5.48], "O72": [3.07, 6.77, 5.12], "O74": [2.43, 5.79, 7.76], "O78": [2.24, 7.87, 2.8], "O82": [10.58, 6.48, 7.88], "O84": [1.06, 7.29, 9.96], "O85": [3.02, 3.09, 2.15], "O88": [9.43, 6.93, 5.64], "O91": [5.85, 3.41, 3.67], "H105": [0.47, 5.85, 4.27]}}]}